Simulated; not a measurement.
{"formula": "V4GaGe", "space_group": "P4/mmm", "property": "magnetic moments under pressure", "method": {"name": "r²SCAN, from cells of slightly less and more volume with the shape and atoms relaxed, at 0 K", "program": "dft", "known_error": "In our tests of r²SCAN on three strongly magnetic metals, the net moment's fall with pressure was within 12% of the measured one in two of them, but three times too small in YFe₂, and in 29 crystals whose d ln m/d ln V was 1 or more, another meta-GGA found no magnetic order in half, and typically differed by a factor of two in the rest."}, "notes": ["r²SCAN can give V, Cr or Mn moments that are too large, or that the real metal lacks, and may then make it far too soft. In one test, on ten metals in which a third or more of the atoms were of those elements and had at least 1 μB, three bulk moduli were 24 to 43% below the measured ones, and the rest within 18%.", "The remaining notes are on the crystal's structure and ground state.", "r²SCAN can give a metal moments that are too large, or that the real one lacks, and can choose the wrong order."], "values": {"log_moment_slope_with_log_volume": 5.77, "hydrostatic_bulk_modulus_GPa": 130}, "structure": {"cell": {"a": 3.176, "c": 8.242}, "sites": [["V", "2g", 0, 0, 0.3324], ["V", "2h", 0.5, 0.5, 0.1771], ["Ga", "1a", 0, 0, 0], ["Ge", "1d", 0.5, 0.5, 0.5]], "relaxed_in": "r²SCAN", "starting_structure": "a calculated one from the Alexandria database"}, "ground_state": {"method": "r²SCAN", "program": "dft", "energy_above_hull_meV_per_atom": 54, "magnetic_order": "antiferromagnetic"}, "notes_on_the_results": {"notes": ["With 2% less and more volume (steps of 0.02 in ln V), and the shape and atoms relaxed, in the same magnetic order, the pressure changes by +2.75 and −2.46 GPa, which is a bulk modulus of 130 GPa. Each 1% of volume changes a by 0.34% and c by 0.31%.", "The integral of the spin density's size, which is 0.83 μB per atom, changes by −11.93% when squeezed and by +11.14% when stretched, so d ln m/d ln V is 5.77."]}, "run_times": {"this_property": ["r²SCAN relaxation in a fixed cell, 5 runs (6 atoms, 968 k-points, spin-polarised): from 12 s (2 steps) to 39 s (3 steps) on 16 vCPUs, summing to 2.1 min."]}}